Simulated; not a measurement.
{"formula": "Ca2NpN3", "space_group": "C2/m", "property": "orbital make-up of the electronic states", "method": {"name": "r²SCAN, with Löwdin's projections of the states", "program": "our DFT code", "known_error": "In our tests on 61 crystals, our DFT code and VASP agreed within 0.05 eV on a centre and 1 point on a share nine times in ten, but another choice of orbitals often changes a share by 10 to 60% of itself, and typically moves a centre by 0.1 eV, or by 0.3 for an early metal's d and 0.7 for a metal's p."}, "notes": ["Our DFT code projects the states on free atoms' orbitals, made orthogonal by Löwdin's method, and our own script averages over energy, so counts and shares are approximate.", "A shell's centre is the mean energy of the middle 80% of its filled states, over all its element's atoms, and its marks are the means around their 10% and 90% points. Its count includes its share of the bonds, so a formally empty shell has one too.", "What a shell has below the lowest energy that is counted, as in the 2s bands of N, O and F, is left out, so its count can be short.", "Energies are from the Fermi level, and states are counted down to −12 eV. A shell may have gaps between its marks, so its centre is a mean and needn't be a level. Weight in a distant band can pull a mark far out, and the centre too.", "In reality the 5f states of Np are much changed by spin–orbit coupling and by correlation, which are left out, so their figures are only a rough guide.", "Densities of states are of both spins, and are converged to about 5%, except beside narrow peaks and in dips. Those at the Fermi level are averaged over about 0.1 eV, so beside a steep edge they take in its tail.", "The rest of the states lies in shells that aren't named, such as most elements' outer s, or in no orbital, as between the atoms. Most metals' empty p shells aren't projected on, so their neighbours' counts and shares take in part of that weight.", "The empty d shell of Ca is projected on for the shares, and not for the counts.", "The d shells of Ca and Np are wide enough to take in part of the neighbours' states, so their weight in the filled states and at the Fermi level can be too high.", "The remaining notes are on the crystal's structure and ground state.", "A partly filled 5f shell has several states in r²SCAN, and a calculation can end in one that is up to 0.1 eV per atom above the lowest, with another gap and another ranking of the magnetic orders. In our tests, r²SCAN's volumes for metals with moments on uranium, plutonium or americium ran from 6% too small to 15% too large.", "The ground state's moments on neptunium are the spins alone, without the orbital moments that spin–orbit coupling brings. The real moments on neptunium, and their order, may be quite different, and in many such metals they vanish.", "DFT can miss strong correlation in the 5f bands of neptunium, so the real states at the Fermi level may be quite different.", "r²SCAN can give a metal moments that are too large, or that the real one lacks, and can choose the wrong order."], "caution": "The crystal's structure or ground state is in some doubt; see the notes after the results.", "values": {"filled_shells": {"Np 6d": {"electrons_per_atom": 1.9, "centre_eV": -3.57, "lower_mark_eV": -4.6, "upper_mark_eV": -2.2}, "Np 5f": {"electrons_per_atom": 3.7, "centre_eV": -1.77, "lower_mark_eV": -3.2, "upper_mark_eV": -0.4}, "N 2p": {"electrons_per_atom": 4.2, "centre_eV": -2.91, "lower_mark_eV": -4.2, "upper_mark_eV": -1.9}}, "states_at_the_fermi_level_per_eV_per_atom": 0.11, "mean_states_per_eV_per_atom_in_ranges_from_the_fermi_level": {"−1.5 to 0 eV": 0.22, "−0.3 to 0 eV": 0.16, "0 to 0.3 eV": 0.2, "0 to 1.5 eV": 0.81}, "shares_at_the_fermi_level_percent": {"Np 5f": 77, "N 2p": 10, "Ca 3d": 7, "Np 6d": 3, "the rest": 3}, "states_at_the_fermi_level_per_eV_per_atom_of_its_element": {"Ca 3d": 0.023, "Np 6d": 0.021, "Np 5f": 0.53, "N 2p": 0.023}}, "structure": {"cell": {"a": 6.027, "b": 10.442, "c": 5.998, "beta": 109.67}, "sites": [["Ca", "2a", 0, 0, 0], ["Ca", "2d", 0, 0.5, 0.5], ["Ca", "4g", 0, 0.3359, 0], ["Np", "4h", 0, 0.1669, 0.5], ["N", "4i", 0.213, 0, 0.7215], ["N", "8j", 0.2454, 0.1812, 0.284]], "relaxed_in": "r²SCAN", "starting_structure": "a guess, made by putting other elements into another crystal's structure, and relaxing or resizing it with learned potentials"}, "ground_state": {"method": "r²SCAN", "program": "our DFT code", "energy_above_hull_meV_per_atom": 0, "magnetic_order": "ferromagnetic", "kind_of_order_is_decided_in_this_method": false}, "notes_on_the_results": {"notes": ["Within 1.5 eV of the Fermi level the density of states, per eV and atom and averaged over about 0.1 eV, is highest (1.76) at +1.20 eV. Unaveraged, it is under 0.002, as in a gap or a very light band, from about −1.03 to −0.73 eV.", "The remaining notes are on the crystal's structure and ground state.", "The magnetic order is undecided, since the lowest states are too close to rank with confidence.", "The ground state's bands, in r²SCAN, touch or overlap only slightly, and that functional can close a real gap.", "Spin–orbit coupling takes the ground state's density of states at the Fermi level from 0.11 to 0.14 per eV per atom."]}, "run_times": {"this_property": ["Our DFT code, r²SCAN single point with density of states, 2 runs (12 atoms, 7×7×7 k-mesh, 2,028-point k-mesh for the density of states, spin-polarised): 3.0 to 3.1 min each on 16 vCPUs (Intel Xeon).", "Of these, the runs added for the analysis of the shells (methods run: r²SCAN) used 48 vCPU-minutes.", "Of these, the runs added for the analysis of the Fermi level (methods run: r²SCAN) used 50 vCPU-minutes.", "A calculation may also rest on runs that weren't added for it."]}}